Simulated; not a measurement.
{"formula": "Zr4Cr4MnFe3", "space_group": "Amm2", "property": "relaxed structure and formation energy", "method": {"name": "r²SCAN", "program": "dft", "known_error": "On magnetic metals in our tests, it missed measured formation enthalpies by 0.08 eV per atom and volumes by 2% on average. Its competing phases and elements may have used any of our builds. Put on one zero, their energies agreed within 0.13 meV per atom in nine of ten, but about one magnetic run in fifty ended in another state."}, "notes": ["A learned potential took the relaxation's first steps, and DFT finished it. No distortion of lower symmetry was looked for, except any that an order of spins or orbitals brings, so the crystal may be unstable against one.", "The hull is built from a list of measured and predicted phases of these elements, in the same method. Most of those were relaxed by a learned potential and then loosely by DFT, which in a few left the potential's cell as it was.", "In our tests the cohesive energies of 22 transition metals missed by 0.4 eV per atom on average, and a compound carries its elements' errors in proportion.", "The states at the Fermi level are averaged over about 0.1 eV.", "A label such as Zr1 counts that element's sites, in the structure's order.", "Our list of phases has no other structure of this formula, so none was compared.", "r²SCAN puts the magnetic metals Cr, Fe and Co too low in energy beside many of their compounds, so one that has been made can seem unstable, most of all where that element is among its competing phases. In our tests, the formation energies of CoSb, Co₂P, Zr₂Co, HfCo₂, FeGe, FeSi and Cr₃Si lay about 0.1 to 0.2 eV per atom above measured ones, but those of Pt's alloys with Cr or Fe (CrPt₃, FePt, FePt₃ and Fe₃Pt) lay about as far below.", "r²SCAN can give a metal moments that are too large, or that the real one lacks, and can choose the wrong order.", "r²SCAN's large moments on Cr made several metals' volumes over 5% too large in our tests."], "caution": "Some of these results are doubtful; see the notes after them.", "structure": {"cell": {"a": 8.372, "b": 5.079, "c": 8.912}, "sites": [["Zr", "4c", 0.1912, 0, 0], ["Zr", "4c", 0.3192, 0, 0.3316], ["Cr", "4c", 0.2533, 0, 0.6631], ["Cr", "4d", 0, 0.242, 0.259], ["Mn", "2b", 0.5, 0, 0.8354], ["Fe", "2a", 0, 0, 0.5054], ["Fe", "4e", 0.5, 0.2429, 0.0806]], "relaxed_in": "r²SCAN", "before_relaxation": {"source": "a calculated one, made by putting other elements into a structure from the Materials Project or the Crystallography Open Database and relaxing it with the learned potential PET-OMat", "space_group": "Amm2", "cell": {"a": 8.004, "b": 4.999, "c": 8.778}, "sites": [["Zr", "4c", 0.1913, 0, 0], ["Zr", "4c", 0.3126, 0, 0.3319], ["Cr", "4c", 0.2505, 0, 0.6666], ["Cr", "4d", 0, 0.248, 0.2497], ["Mn", "2b", 0.5, 0, 0.8345], ["Fe", "2a", 0, 0, 0.495], ["Fe", "4e", 0.5, 0.2485, 0.0816]]}}, "values": {"formation_energy_eV_per_atom": 0.014, "energy_above_hull_meV_per_atom": 110, "cohesive_energy_eV_per_atom": 4.48, "band_gap_eV": 0.0, "states_at_fermi_level_per_eV_per_atom": 0.66, "unenhanced_sommerfeld_coefficient_mJ_per_K2_per_mol_of_atoms": 1.55, "density_g_per_cm3": 6.97, "volume_Å3_per_atom": 15.79, "magnetic_order": "ferrimagnetic", "kind_of_order_is_decided_in_this_method": true, "net_moment_μB_per_formula_unit": 3.32, "dimensions_of_bonding": 3, "is_polar": true, "nearest_neighbours_Å": {"Cr–Cr": 2.46, "Fe–Fe": 2.47, "Mn–Fe": 2.51, "Cr–Fe": 2.52, "Zr–Fe": 2.95, "Zr–Mn": 2.96}, "neighbours": {"Zr1": "4 Fe (2 at 2.95 and 2 at 3.00 Å), 7 Cr at 2.97 to 3.07 Å, 1 Mn at 2.97 Å and 4 Zr (3 at 3.14 and 1 at 3.20 Å)", "Zr2": "2 Mn at 2.96 Å, 5 Fe (2 at 2.97, 2 at 2.99 and 1 at 3.09 Å), 5 Cr (2 at 3.00 and 3 at 3.01 Å) and 4 Zr (1 at 3.03 and 3 at 3.14 Å)", "Cr1": "3 Fe (1 at 2.54 and 2 at 2.55 Å), 1 Mn at 2.57 Å, 2 Cr at 2.63 Å and 6 Zr at 2.97 to 3.05 Å [icosahedron]", "Cr2": "4 Cr (1 at 2.46, 1 at 2.62 and 2 at 2.63 Å), 2 Fe at 2.52 and 2.61 Å and 6 Zr (2 at 2.98, 2 at 3.01 and 2 at 3.07 Å) [icosahedron]", "Mn": "4 Fe (2 at 2.51 and 2 at 2.62 Å), 2 Cr at 2.57 Å and 6 Zr (4 at 2.96 and 2 at 2.97 Å) [icosahedron]", "Fe1": "6 Cr (2 at 2.52, 2 at 2.54 and 2 at 2.61 Å) and 6 Zr (4 at 3.00 and 2 at 3.09 Å) [icosahedron]", "Fe2": "2 Fe at 2.47 and 2.61 Å, 2 Mn at 2.51 and 2.62 Å, 2 Cr at 2.55 Å and 6 Zr (2 at 2.95, 2 at 2.97 and 2 at 2.99 Å) [icosahedron]"}, "lowest_mixture_of_other_formulas": [{"formula": "ZrFe2", "space_group": "Fd-3m", "share_of_atoms": 0.375, "formation_energy_eV_per_atom": -0.199, "structure_is_from": "the Materials Project"}, {"formula": "Cr", "share_of_atoms": 0.306}, {"formula": "Zr2CrMn3", "space_group": "R-3m", "share_of_atoms": 0.167, "formation_energy_eV_per_atom": -0.124, "structure_is_from": "Alexandria"}, {"formula": "Zr", "share_of_atoms": 0.153}], "energy_above_that_mixture_meV_per_atom": 110}, "notes_on_the_results": {"notes": ["The formation energy is relative to ω-Zr (lower in r²SCAN than its usual form), antiferromagnetic bcc Cr, antiferromagnetic δ-Mn (lower in r²SCAN than its usual form) and ferromagnetic bcc Fe.", "In its magnetic order, a distortion strains the crystal by up to 0.7% and shifts atoms by up to 0.08 Å, which is averaged out in the structure that is given."]}, "run_times": {"relaxation_and_ground_state": ["The learned potential PET-OMat, first guess at the structure, which DFT may not use (12 atoms): 10 s on 4 vCPUs (Intel Xeon).", "r²SCAN single point (12 atoms, 75 k-points, spin-polarised): 5.5 min on 4 vCPUs (AMD EPYC).", "r²SCAN single point, 3 runs (12 atoms, spin-polarised, light settings): from 45 s (240 k-points) to 6.7 min (256 k-points) on 16 vCPUs (AMD EPYC), summing to 13 min.", "r²SCAN relaxation, 6 runs (spin-polarised): from 50 s (12 atoms, 240 k-points, 7 steps) to 91 s (12 atoms, 245 k-points, 6 steps) on 16 vCPUs (AMD EPYC), summing to 6.8 min.", "r²SCAN single point (12 atoms, 256 k-points, light settings): 23 s on 4 vCPUs (AMD EPYC).", "r²SCAN single point, 85 runs (spin-polarised): from 12 s to 1.9 min (both of those: 12 atoms, 256 k-points, light settings) on 16 vCPUs (AMD EPYC), summing to 49 min.", "r²SCAN single point with band energies (12 atoms, 480 k-points, bands at 376 k-points, spin-polarised): 79 s on 16 vCPUs (AMD EPYC).", "Together these used 19 vCPU-hours."]}}